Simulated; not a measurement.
{"formula": "Ag2HgSnTeSe3", "space_group": "Cm", "property": "dielectric response", "method": {"name": "r²SCAN perturbation theory for the field, and r²SCAN+rVV10 finite displacements for the vibrations, at 0 K", "program": "dft", "known_error": "In our tests against measurements, in r²SCAN, electronic permittivities were typically 5% off (81 crystals)."}, "notes": ["HSE06, or a U, can also open a gap in a crystal that is really a metal, and an insulator's response then doesn't apply to it.", "The remaining notes are on the crystal's structure and ground state.", "The ground state's two gaps alone don't show whether spin–orbit coupling has inverted the bands.", "r²SCAN+rVV10 puts Cu's and Ag's filled d levels too high, so such a compound's gap is typically 0.6 to 1.1 eV too narrow, and can close."], "values": {"static_permittivity": null, "electronic_permittivity": null, "ionic_permittivity": null, "refractive_index": null, "principal_refractive_indices": null, "birefringence": null, "reflectance_below_the_gap": null, "electronic_polarisability_Å3_per_formula_unit": null, "static_permittivity_tensor": null, "electronic_permittivity_tensor": null, "born_charges_e": null, "infrared_active_frequencies_cm-1": null, "permittivity_that_each_adds": null, "other_optical_frequencies_cm-1": null, "highest_polar_longitudinal_frequency_cm-1": null}, "structure": {"cell": {"a": 8.707, "b": 8.533, "c": 7.527, "beta": 124.39}, "sites": [["Ag", "4b", 0, 0.227, 0], ["Hg", "2a", 0.4573, 0, 0.4825], ["Sn", "2a", 0.9608, 0, 0.482], ["Te", "2a", 0.3457, 0, 0.7621], ["Se", "2a", 0.8391, 0, 0.7203], ["Se", "4b", 0.3599, 0.2592, 0.2341]], "relaxed_in": "r²SCAN+rVV10", "starting_structure": "a calculated one from the Open Quantum Materials Database"}, "ground_state": {"method": "r²SCAN+rVV10", "program": "dft", "energy_above_hull_meV_per_atom": 33, "magnetic_order": "none"}, "notes_on_the_results": {"notes": ["No permittivity is given. In r²SCAN+rVV10 the crystal has no gap, so it screens a steady field completely.", "The crystal has no gap in r²SCAN+rVV10, and a separate run found one of 0.28 eV in HSE06. Band gap in HSE06, with spin–orbit coupling: 0.22 eV, against 0.28 eV without it."]}}